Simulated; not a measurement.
{"formula": "Y4MnGe8", "space_group": "Pmm2", "property": "orbital make-up of the electronic states", "method": {"name": "r²SCAN, with Löwdin's projections of the states", "program": "our DFT code", "known_error": "In our tests on 61 crystals, our DFT code and VASP agreed within 0.05 eV on a centre and 1 point on a share nine times in ten, but another choice of orbitals often changes a share by 10 to 60% of itself, and typically moves a centre by 0.1 eV, or by 0.3 for an early metal's d and 0.7 for a metal's p."}, "notes": ["Our DFT code projects the states on free atoms' orbitals, made orthogonal by Löwdin's method, and our own script averages over energy, so counts and shares are approximate.", "A shell's centre is the mean energy of the middle 80% of its filled states, over all its element's atoms, and its marks are the means around their 10% and 90% points. Its count includes its share of the bonds, so a formally empty shell has one too.", "Energies are from the Fermi level, and states are counted down to −12 eV, or −17 for Y 4d, Ge 4s and Ge 4p. A shell may have gaps between its marks, so its centre is a mean and needn't be a level. Weight in a distant band can pull a mark far out, and the centre too.", "Densities of states are of both spins, and are converged to about 5%, except beside narrow peaks and in dips. Those at the Fermi level are averaged over about 0.1 eV, so beside a steep edge they take in its tail.", "The rest of the states lies in shells that aren't named, such as most elements' outer s, or in no orbital, as between the atoms. Most metals' empty p shells aren't projected on, so their neighbours' counts and shares take in part of that weight.", "The d shell of Y is wide enough to take in part of the neighbours' states, so its weight in the filled states and at the Fermi level can be too high.", "The remaining notes are on the crystal's structure and ground state.", "r²SCAN can give a metal moments that are too large, or that the real one lacks, and can choose the wrong order."], "structure": {"cell": {"a": 3.961, "b": 4.12, "c": 16.55}, "sites": [["Y", "1a", 0, 0, 0], ["Y", "1b", 0, 0.5, 0.4901], ["Y", "1c", 0.5, 0, 0.2082], ["Y", "1d", 0.5, 0.5, 0.7027], ["Mn", "1a", 0, 0, 0.7828], ["Ge", "1a", 0, 0, 0.354], ["Ge", "1a", 0, 0, 0.6365], ["Ge", "1b", 0, 0.5, 0.1551], ["Ge", "1b", 0, 0.5, 0.8635], ["Ge", "1c", 0.5, 0, 0.5405], ["Ge", "1c", 0.5, 0, 0.8673], ["Ge", "1d", 0.5, 0.5, 0.0583], ["Ge", "1d", 0.5, 0.5, 0.3446]], "relaxed_in": "r²SCAN", "starting_structure": "a calculated one from the Alexandria database"}, "values": {"filled_shells": {"Y 4d": {"electrons_per_atom": 2.1, "centre_eV": -2.53, "lower_mark_eV": -8.2, "upper_mark_eV": -0.5}, "Mn 3d": {"electrons_per_atom": 5.7, "centre_eV": -2.94, "lower_mark_eV": -4.7, "upper_mark_eV": -0.9}, "Ge 4s": {"electrons_per_atom": 1.4, "centre_eV": -8.43, "lower_mark_eV": -10.9, "upper_mark_eV": -4.0}, "Ge 4p": {"electrons_per_atom": 2.8, "centre_eV": -2.81, "lower_mark_eV": -7.1, "upper_mark_eV": -0.8}}, "states_at_the_fermi_level_per_eV_per_atom": 0.32, "mean_states_per_eV_per_atom_in_ranges_from_the_fermi_level": {"−1.5 to 0 eV": 0.54, "−0.3 to 0 eV": 0.37, "0 to 0.3 eV": 0.35, "0 to 1.5 eV": 0.39}, "shares_at_the_fermi_level_percent": {"Ge 4p": 45, "Y 4d": 33, "Mn 3d": 14, "Ge 4s": 4, "the rest": 4}, "states_at_the_fermi_level_per_eV_per_atom_of_its_element": {"Y 4d": 0.35, "Mn 3d": 0.59, "Ge 4s": 0.022, "Ge 4p": 0.23}}, "ground_state": {"method": "r²SCAN", "program": "our DFT code", "energy_above_hull_meV_per_atom": 55, "magnetic_order": "antiferromagnetic"}, "notes_on_the_results": {"notes": ["Within 1.5 eV of the Fermi level the density of states, per eV and atom and averaged over about 0.1 eV, is highest (0.67) at −1.00 eV. Within 1.5 eV of the Fermi level it is lowest (0.32) at +0.30 eV."]}, "run_times": {"this_property": ["Our DFT code, r²SCAN single point with density of states (26 atoms, 135 k-points, 544-point k-mesh for the density of states, spin-polarised): 6.7 min on 16 vCPUs (AMD EPYC)."]}}